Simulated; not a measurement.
{"formula": "Bi12CoO20", "space_group": "I23", "property": "Bader charges", "method": {"name": "r²SCAN+U (U = 2.3 eV on Co), with Bader's analysis of the density", "program": "our DFT code", "known_error": "In our tests on over 100 crystals, our DFT code's and VASP's mean charges of an element differed by 0.01 e in the median, and by about 0.3 e at most, in perchlorates, where our DFT code's match a calculation with all the electrons."}, "notes": ["Sites are numbered by element in the order of the structure's list, and are given only where an element's atoms differ by 0.05 e or more.", "A Bader charge is not an oxidation state: in a salt it's usually smaller, and in an alloy it also counts how the atoms share the space.", "Our own script averages the atoms' charges, and gives any maximum of the density on a bond between two like atoms of a non-metal or metalloid to those atoms.", "The values leave out spin–orbit coupling.", "The remaining notes are on the crystal's structure and ground state.", "In our tests on oxides, the gap in r²SCAN with a U missed measured ones by 0.5 eV on average, and was about as often too wide as too narrow.", "r²SCAN+U can choose the wrong magnetic order, or give one to a crystal that really has none."], "caution": "The crystal's structure or ground state is in some doubt; see the notes after the results.", "values": {"mean_charges_e": {"Bi": 1.89, "Co": 1.71, "O": -1.22}, "charges_of_unlike_sites_e": {"O1": -1.17, "O2": -1.24, "O3": -1.23}, "mean_basin_volumes_Å3": {"Bi": 19.8, "Co": 8.7, "O": 14.1}}, "structure": {"cell": {"a": 10.189}, "sites": [["Bi", "24f", 0.0164, 0.1765, 0.6817], ["Co", "2a", 0, 0, 0], ["O", "8c", 0.1023, 0.1023, 0.1023], ["O", "8c", 0.3043, 0.3043, 0.3043], ["O", "24f", 0.012, 0.3671, 0.2519]], "relaxed_in": "r²SCAN+U (U = 2.3 eV on Co)", "starting_structure": "a calculated one from the Materials Project"}, "ground_state": {"method": "r²SCAN+U", "program": "our DFT code", "energy_above_hull_meV_per_atom": 14, "magnetic_order": "ferromagnetic", "kind_of_order_is_decided_in_this_method": false}, "notes_on_the_results": {"notes": ["The remaining notes are on the crystal's structure and ground state.", "The magnetic order is undecided, since the lowest states are too close to rank with confidence. The spins lie 8.8 Å or more apart and hardly couple, so they would be paramagnetic at all but the lowest temperatures.", "The gap depends on the order: in r²SCAN+U and on the same k-points, another state, with opposed spins and no net moment, has a gap that is 0.12 eV wider."]}, "run_times": {"this_property": ["Our DFT code, r²SCAN+U single point with Bader charges (33 atoms, 128 k-points, spin-polarised): 68 s on 16 vCPUs (AMD EPYC)."]}}